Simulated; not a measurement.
{"formula": "GdCl3", "space_group": "Cmcm", "property": "magnetic ground state among collinear orders", "method": {"name": "r²SCAN+rVV10", "program": "dft", "known_error": "On compounds whose moments are Gd's in our tests, it told rightly whether a magnet has a net moment or is an antiferromagnet in 74 of 88, and gave a net moment to 14 of the 68 antiferromagnets. Its competing phases and elements may have used any of our builds. Put on one zero, their energies agreed within 0.13 meV per atom in nine of ten, but about one magnetic run in fifty ended in another state."}, "notes": ["The moments are spins alone, and a site's is that within a sphere whose radius is about 0.4 of its atom's shortest bond.", "The gap of a halide in r²SCAN+rVV10 is typically 25 to 35% too narrow, by our tests."], "caution": "Some of these results are doubtful; see the notes after them.", "structure": {"cell": {"a": 3.865, "b": 11.682, "c": 8.512}, "sites": [["Gd", "4c", 0, 0.2434, 0.25], ["Cl", "4c", 0, 0.5829, 0.25], ["Cl", "8f", 0, 0.1465, 0.5655]], "relaxed_in": "r²SCAN+rVV10", "starting_structure": "a calculated one from the Open Quantum Materials Database"}, "values": {"magnetic_order": "ferromagnetic", "kind_of_order_is_decided_in_this_method": false, "net_moment_μB_per_formula_unit": 7.0, "magnetisation_T": 0.85, "site_moments_μB": {"Gd": 6.96}, "list_of_orders": [{"order": "spins opposed in all of the Gd–Gd pairs at 3.87 Å, half at 6.15 Å and half at 7.10 Å", "energy_meV_per_magnetic_atom": -0.2}, {"order": "spins opposed in all of the Gd–Gd pairs at 3.87 Å, half at 6.15 Å and none at 7.10 Å", "energy_meV_per_magnetic_atom": -0.2}, {"order": "spins opposed in all of the Gd–Gd pairs at 3.87 Å, half at 6.15 Å and all at 7.10 Å", "energy_meV_per_magnetic_atom": -0.2}, {"order": "parallel spins", "energy_meV_per_magnetic_atom": 0}]}, "measured": ["Measured on GdCl3 (P63/m): saturation magnetisation 0.845 T (maximum (low-temperature limit) value).", "Measured on GdCl3 (P63/m): saturation moment per atom 1.75 μB."], "ground_state": {"method": "r²SCAN+rVV10", "program": "dft", "energy_above_hull_meV_per_atom": 0}, "notes_on_the_results": {"notes": ["By their coarse meshes of k-points, the list's energies can be several meV off.", "The lowest orders that were compared lie within 1 meV per magnetic atom of each other, so in this method the crystal would order only below about 10 K, if at all, unless other pairs of spins couple more strongly.", "The magnetic order is undecided, since the lowest states are too close to rank with confidence. One of them has opposed spins and no net moment, and the values are for another.", "No state is clearly lower than this one, of those found from 16 collinear starts. The list's distances and energies, per Gd, are from rougher runs with fewer k-points, on the structure relaxed from parallel spins. With the full k-points, and relaxed only where that promised a gain, the best other state lies 0.2 meV per Gd lower. That is so slight that parallel spins are shown by convention. The list leaves out further states, from 0.0 up."]}}